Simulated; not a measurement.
{"formula": "Tl2TaCl4F2", "space_group": "C2/m", "property": "electric field gradients and quadrupole couplings", "method": {"name": "r²SCAN+rVV10", "program": "dft", "known_error": "In our tests on 74 crystals, none a known magnet or with a U, 83 quadrupole couplings lay typically 10% from the measured ones, but small ones can be far off, and in four salts with nearly degenerate d orbitals Fe's Mössbauer splittings were mostly 1.6 to 3 times too large."}, "notes": ["The gradients are for atoms at rest. Vzz is the tensor's principal value of largest size. A coupling is the size of eQVzz/h, for the isotope's tabulated quadrupole moment Q (Stone, IAEA, INDC(NDS)-0833, 2021). A site's number counts its element's sites in the structure's order.", "Spin–orbit coupling is left out, which can move the gradients at and beside Tl and Ta. In our tests it moved some heavy elements' by next to nothing, and Bi's in Bi₂Se₃ by over half.", "We haven't compared a gradient at Tl with measurement, so the known error doesn't cover it.", "The gradients are those of the magnetic state, whose order, uneven filling of the orbitals or slight distortion can give a site a gradient or an asymmetry that the structure's symmetry forbids. Where it makes a site's atoms differ, the largest is given. An NQR line leaves out the hyperfine field of that order, which would split it.", "The remaining notes are on the crystal's structure and ground state.", "Without a U, the gap in r²SCAN+rVV10 of a compound with moments on an open d shell can be several times too narrow.", "With spin–orbit coupling a gap in r²SCAN+rVV10 is usually too narrow, so it needn't be nearer the real one than the gap without.", "The magnetic orders were compared without spin–orbit coupling, which is strong on Ta, and can change which is lowest.", "r²SCAN+rVV10 can choose the wrong magnetic order, or give one to a crystal that really has none."], "values": {"sites": {"Tl": {"Vzz_1e21_V_per_m2": -3.88, "asymmetry": 0.1}, "Ta": {"Vzz_1e21_V_per_m2": -22.3, "asymmetry": 0.03, "isotope": "181Ta", "quadrupole_coupling_size_MHz": 1706, "highest_NQR_line_MHz": 366}, "Cl1": {"Vzz_1e21_V_per_m2": 6.32, "asymmetry": 0.25, "Vzz_axis": "along b (towards a neighbouring Ta)", "isotope": "35Cl", "quadrupole_coupling_size_MHz": 12.5, "highest_NQR_line_MHz": 6.31}, "Cl2": {"Vzz_1e21_V_per_m2": 6.53, "asymmetry": 0.1, "Vzz_axis": "towards a neighbouring Ta", "isotope": "35Cl", "quadrupole_coupling_size_MHz": 12.9, "highest_NQR_line_MHz": 6.46}, "F": {"Vzz_1e21_V_per_m2": 1.33, "asymmetry": 0.14}}}, "structure": {"cell": {"a": 8.517, "b": 10.04, "c": 6.577, "beta": 129.91}, "sites": [["Tl", "4g", 0, 0.2721, 0], ["Ta", "2c", 0, 0, 0.5], ["Cl", "4h", 0, 0.2437, 0.5], ["Cl", "4i", 0.2048, 0, 0.9813], ["F", "4i", 0.2477, 0, 0.5536]], "relaxed_in": "r²SCAN+rVV10", "starting_structure": "a calculated one, made by putting other elements into a structure from the Materials Project or the Crystallography Open Database and relaxing it with the learned potential PET-OMat"}, "ground_state": {"method": "r²SCAN+rVV10", "program": "dft", "energy_above_hull_meV_per_atom": 21, "magnetic_order": "antiferromagnetic"}, "notes_on_the_results": {"notes": ["By Löwdin's projections, Cl1's p orbital along the axis of Vzz holds 1.73 electrons, and the two across it 1.83 each on average; Cl2's p orbital along the axis of Vzz holds 1.73 electrons, and the two across it 1.83 each on average. These counts move charge from anions to cations, so they compare only between sites with like neighbours, and to about 0.03 electron. In our tests an imbalance of under 0.2 electron followed the gradient poorly.", "The remaining notes are on the crystal's structure and ground state.", "The crystal's strongest bonds, judged by their lengths, formed chains before its relaxation, and now form a three-dimensional network."]}, "run_times": {"this_property": ["r²SCAN+rVV10 single point with electric field gradients (18 atoms, 96 k-points, spin-polarised): 13 s on 16 vCPUs (AMD EPYC).", "r²SCAN+rVV10 single point (18 atoms, 96 k-points, spin-polarised): 23 s on 16 vCPUs (Intel Xeon).", "Together these used 9.6 vCPU-minutes."]}}